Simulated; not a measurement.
{"formula": "Li7MoO6", "space_group": "P1", "property": "effective masses", "method": {"name": "r²SCAN+U without spin–orbit coupling or phonons, as the bare bands' conductivity masses, averaged over each edge's carriers at 300 K", "program": "The DFT code and BoltzTraP2 26.3.1"}, "notes": ["A carrier's mass is the harmonic mean over directions.", "The distance to the next band is the least at one k-point, among the states within 0.1 eV of the edge.", "A density-of-states mass is that of one band with both spins which would hold as many carriers.", "The moments are held in their order, which a real crystal may have lost at 300 K. Another order, even of nearly the same energy, can halve or double a heavy mass.", "Values are capped at 50 mₑ. A heavier mass is only rough, and the interpolation's noise can make it far too light.", "These masses can depend strongly on the U, and with the same U two codes differed by a quarter in one of our tests. Real carriers in such a crystal may hop as small polarons, which are left out.", "Coordinates of k are in the reciprocal axes of the conventional cell.", "The remaining notes are on the crystal's structure and ground state.", "The gap in r²SCAN+U may be too narrow, but a U on Mo or W can also open a gap in a crystal that is really a metal.", "r²SCAN+U can choose the wrong magnetic order, or give one to a crystal that really has none.", "A U can give moments to a compound with one d electron that really has none, as it does the metal SrVO₃, and VO₂, whose ions really pair.", "With a U, an order of the d orbitals can distort a crystal far more than it really does."], "caution": "Some of these results are doubtful; see the notes after them.", "structure": {"cell": {"a": 5.426, "b": 5.534, "c": 5.716, "alpha": 91.43, "beta": 117.28, "gamma": 119}, "sites": [["Li", "1a", 0, 0, 0], ["Li", "1a", 0.061, 0.143, 0.6123], ["Li", "1a", 0.1238, 0.4061, 0.3043], ["Li", "1a", 0.4508, 0.9329, 0.6353], ["Li", "1a", 0.572, 0.1555, 0.3019], ["Li", "1a", 0.6797, 0.5278, 0.616], ["Li", "1a", 0.8679, 0.7172, 0.3057], ["Mo", "1a", 0.287, 0.6381, 0.9591], ["O", "1a", 0.1146, 0.8514, 0.7192], ["O", "1a", 0.1865, 0.7603, 0.2076], ["O", "1a", 0.4137, 0.5701, 0.7156], ["O", "1a", 0.4219, 0.4116, 0.204], ["O", "1a", 0.7738, 0.0072, 0.2029], ["O", "1a", 0.8411, 0.2721, 0.7153]], "relaxed_in": "r²SCAN+U (U = 2.7 eV on Mo)", "starting_structure": "a calculated one from the Alexandria database"}, "values": {"electron_mass_mₑ": 4.7, "electron_masses_by_direction_mₑ": {"at 7° from [10−1]": 2.8, "at 20° from the normal to the bc plane": 4.7, "at 17° from b": 14}, "electron_density_of_states_mass_mₑ": 5.3, "effective_density_of_conduction_states_at_300_K_per_cm3": 3.1e+20, "conduction_bottom_at": "zone-boundary point k = (0.5, 0, 0)", "distance_to_the_next_conduction_band_of_its_spin_eV": 0.07, "distance_to_the_conduction_bottom_of_the_other_spin_eV": 0.55, "hole_mass_mₑ": 7.1, "hole_masses_by_direction_mₑ": {"at 5° from [101]": 2.8, "at 11° from the normal to the ac plane": 22, "at 11° from [10−1]": "over 50"}, "hole_density_of_states_mass_mₑ": 9.4, "effective_density_of_valence_states_at_300_K_per_cm3": 7.2e+20, "valence_top_at": "near k = (0, 0.13, −0.48)", "distance_to_the_next_valence_band_of_its_spin_eV": 1.73, "distance_to_the_valence_top_of_the_other_spin_eV": 1.69}, "ground_state": {"method": "r²SCAN+U", "program": "dft", "energy_above_hull_meV_per_atom": 43, "magnetic_order": "ferromagnetic", "kind_of_order_is_decided_in_this_method": false}, "notes_on_the_results": {"notes": ["Holes, whose edge lies at a point near k = (0, 0.13, −0.48): 2.79 mₑ at 5° from [101], 21.5 at 11° from the normal to the ac plane and 64 at 11° from [10−1], with a harmonic mean of 7.13. Their density-of-states mass, that of one band with both spins which would hold as many carriers as all their valleys do, is 9.39 mₑ. At the edge's own wavevector, the next band of its spin lies 1.94 eV lower. Among the states within 0.1 eV of the edge, that vertical distance falls to about 1.73 eV. The other spin's edge lies about 1.69 eV lower.", "HSE06 puts the conduction bottom at zone-boundary point k = (0.5, 0, −0.5), so the electrons' masses may differ from these.", "The remaining notes are on the crystal's structure and ground state.", "The crystal's relaxation began in space group R3 with 14 atoms in the primitive cell, and didn't keep that symmetry.", "The magnetic order is undecided, since the lowest states are too close to rank with confidence.", "The gap depends on the order: in r²SCAN+U and on the same k-points, another state, with opposed spins and no net moment, has a gap that is 0.14 eV wider."], "on_the_method": {"known_error": "We have no test on magnets or on bands as narrow as its electrons' and holes', whose masses depend strongly on the functional and the U, and whose real carriers often hop as small polarons."}}, "run_times": {"this_property": ["r²SCAN+U single point with band energies, 6 runs (14 atoms, 392 k-points, spin-polarised): from 23 s (bands at 316 k-points) to 88 s (bands at 14 k-points) on 16 vCPUs, summing to 4.5 min.", "BoltzTraP2, band interpolation and Boltzmann transport (14 atoms, 3 bands, 516 irreducible k-points): 14 s on 4 vCPUs (AMD EPYC).", "Together these used 73 vCPU-minutes."]}}